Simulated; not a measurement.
{"formula": "C8H9NO2S", "space_group": "P-1", "property": "electric field gradients and quadrupole couplings", "method": {"name": "r²SCAN+rVV10", "program": "dft", "known_error": "In our tests on 74 crystals, 83 quadrupole couplings of various elements lay typically 10% from the measured ones, and within 25% four times in five, though small ones can be far off."}, "notes": ["The gradients are for atoms at rest. Vzz is the tensor's principal value of largest size. A coupling is the size of eQVzz/h, for the isotope's tabulated quadrupole moment Q (Stone, IAEA, INDC(NDS)-0833, 2021). A site's number counts its element's sites in the structure's order.", "Our tests had no ²H, and no ¹⁴N in a molecule. Where water or a CH₃, NH₃ or NH₄ group turns, a measured coupling is an average, and can be far smaller.", "The remaining notes are on the crystal's structure and ground state.", "In a crystal of molecules, the gap in r²SCAN+rVV10 was typically 35 to 45% narrower than by G₀W₀ in our tests."], "structure": {"cell": {"a": 6.599, "b": 7.992, "c": 8.425, "alpha": 80.2, "beta": 65.99, "gamma": 77.15}, "sites": [["C", "2i", -0.0008, 0.2896, 0.4916], ["C", "2i", 0.0093, 0.824, 0.3629], ["C", "2i", 0.1714, 0.6845, 0.5731], ["C", "2i", 0.188, 0.9136, 0.2813], ["C", "2i", 0.3536, 0.772, 0.486], ["C", "2i", 0.3614, 0.8864, 0.3404], ["C", "2i", 0.3725, 0.5542, 0.8127], ["C", "2i", 0.385, 0.7247, 0.8635], ["H", "2i", 0.0328, 0.1072, 0.1498], ["H", "2i", 0.1239, 0.1553, 0.6859], ["H", "2i", 0.1408, 0.357, 0.4244], ["H", "2i", 0.2345, 0.9716, 0.0211], ["H", "2i", 0.3021, 0.1225, 0.1114], ["H", "2i", 0.3615, 0.4595, 0.9252], ["H", "2i", 0.4898, 0.7536, 0.5308], ["H", "2i", 0.5007, 0.9571, 0.2759], ["H", "2i", 0.4693, 0.4912, 0.2925], ["O", "2i", 0.2259, 0.851, 0.881], ["O", "2i", 0.4398, 0.274, 0.1128], ["N", "2i", 0.1923, 0.0369, 0.1323], ["S", "2i", 0.1353, 0.5446, 0.7643]], "relaxed_in": "r²SCAN+rVV10", "starting_structure": "a measured one from the Crystallography Open Database"}, "values": {"sites": {"C1": {"Vzz_1e21_V_per_m2": 2.42, "asymmetry": 0.18}, "C2": {"Vzz_1e21_V_per_m2": 2.68, "asymmetry": 0.14}, "C3": {"Vzz_1e21_V_per_m2": -2.43, "asymmetry": 0.51}, "C4": {"Vzz_1e21_V_per_m2": -2.9, "asymmetry": 0.52}, "C5": {"Vzz_1e21_V_per_m2": 2.18, "asymmetry": 0.16}, "C6": {"Vzz_1e21_V_per_m2": 2.63, "asymmetry": 0.11}, "C7": {"Vzz_1e21_V_per_m2": 2.56, "asymmetry": 0.41}, "C8": {"Vzz_1e21_V_per_m2": 3.87, "asymmetry": 0.27}, "H1": {"Vzz_1e21_V_per_m2": 2.45, "asymmetry": 0.07, "isotope": "2H", "quadrupole_coupling_size_MHz": 0.17, "highest_NQR_line_MHz": 0.13}, "H2": {"Vzz_1e21_V_per_m2": 2.88, "asymmetry": 0.08, "isotope": "2H", "quadrupole_coupling_size_MHz": 0.199, "highest_NQR_line_MHz": 0.153}, "H3": {"Vzz_1e21_V_per_m2": 2.88, "asymmetry": 0.08, "isotope": "2H", "quadrupole_coupling_size_MHz": 0.199, "highest_NQR_line_MHz": 0.153}, "H4": {"Vzz_1e21_V_per_m2": 2.05, "asymmetry": 0.07, "isotope": "2H", "quadrupole_coupling_size_MHz": 0.142, "highest_NQR_line_MHz": 0.109}, "H5": {"Vzz_1e21_V_per_m2": 2.18, "asymmetry": 0.07, "isotope": "2H", "quadrupole_coupling_size_MHz": 0.151, "highest_NQR_line_MHz": 0.116}, "H6": {"Vzz_1e21_V_per_m2": 2.5, "asymmetry": 0.06, "isotope": "2H", "quadrupole_coupling_size_MHz": 0.173, "highest_NQR_line_MHz": 0.133}, "H7": {"Vzz_1e21_V_per_m2": 2.93, "asymmetry": 0.09, "isotope": "2H", "quadrupole_coupling_size_MHz": 0.203, "highest_NQR_line_MHz": 0.156}, "H8": {"Vzz_1e21_V_per_m2": 2.78, "asymmetry": 0.08, "isotope": "2H", "quadrupole_coupling_size_MHz": 0.192, "highest_NQR_line_MHz": 0.148}, "H9": {"Vzz_1e21_V_per_m2": 2.73, "asymmetry": 0.05, "isotope": "2H", "quadrupole_coupling_size_MHz": 0.189, "highest_NQR_line_MHz": 0.144}, "O1": {"Vzz_1e21_V_per_m2": -11.3, "asymmetry": 0.7, "isotope": "17O", "quadrupole_coupling_size_MHz": 7.01, "highest_NQR_line_MHz": 1.95}, "O2": {"Vzz_1e21_V_per_m2": -12.6, "asymmetry": 0.55, "isotope": "17O", "quadrupole_coupling_size_MHz": 7.78, "highest_NQR_line_MHz": 2.21}, "N": {"Vzz_1e21_V_per_m2": 3.18, "asymmetry": 0.13, "Vzz_axis": "towards a neighbouring C", "isotope": "14N", "quadrupole_coupling_size_MHz": 1.57, "highest_NQR_line_MHz": 1.23}, "S": {"Vzz_1e21_V_per_m2": -23.1, "asymmetry": 0.79, "isotope": "33S", "quadrupole_coupling_size_MHz": 38.8, "highest_NQR_line_MHz": 21.3}}}, "ground_state": {"method": "r²SCAN+rVV10", "program": "dft", "energy_above_hull_meV_per_atom": 156, "magnetic_order": "none"}, "notes_on_the_results": {"notes": ["By Löwdin's projections, N's p orbital along the axis of Vzz holds 1.26 electrons, and the two across it 1.43 each on average. These counts move charge from anions to cations, so they compare only between sites with like neighbours, and to about 0.03 electron. In our tests an imbalance of under 0.2 electron followed the gradient poorly."]}, "run_times": {"this_property": ["r²SCAN+rVV10 single point with electric field gradients (42 atoms, 120 k-points): 18 s on 16 vCPUs (AMD EPYC).", "r²SCAN+rVV10 single point (42 atoms, 120 k-points): 33 s on 16 vCPUs (AMD EPYC).", "Together these used 14 vCPU-minutes."]}}